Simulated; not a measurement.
{"formula": "Ti2Mn2Rh2GaAl", "space_group": "P-4m2", "property": "magnetic ground state among collinear orders", "method": {"name": "r²SCAN", "program": "dft", "known_error": "On insulators without a U in our tests, it told rightly whether a magnet has a net moment or is an antiferromagnet in 124 of 135, missed measured ordered moments by 0.4 μB on average, and gave an order to 9 of 22 that really have none. Its competing phases and elements may have used any of our builds. Put on one zero, their energies agreed within 0.13 meV per atom in nine of ten, but about one magnetic run in fifty ended in another state."}, "notes": ["The moments are spins alone, and a site's is that within a sphere whose radius is about 0.4 of its atom's shortest bond."], "caution": "Some of these results are doubtful; see the notes after them.", "structure": {"cell": {"a": 4.416, "c": 5.873}, "sites": [["Ti", "1a", 0, 0, 0], ["Ti", "1c", 0.5, 0.5, 0.5], ["Mn", "2g", 0, 0.5, 0.2477], ["Rh", "2g", 0, 0.5, 0.7469], ["Ga", "1b", 0.5, 0.5, 0], ["Al", "1d", 0, 0, 0.5]], "relaxed_in": "r²SCAN", "starting_structure": "a calculated one from the Open Quantum Materials Database"}, "values": {"magnetic_order": "antiferromagnetic", "kind_of_order_is_decided_in_this_method": true, "net_moment_μB_per_formula_unit": 0.0, "site_moments_μB": {"Mn": [3.59, -3.59]}, "list_of_orders": [{"order": "the ground state's order (spins opposed in half of the Mn–Mn pairs at 4.27 Å, half at 4.30 Å, all at 4.42 Å and all at 5.87 Å)", "energy_meV_per_magnetic_atom": -146}, {"order": "spins opposed in all of the Mn–Mn pairs at 4.27 Å, all at 4.30 Å, none at 4.42 Å and none at 5.87 Å", "energy_meV_per_magnetic_atom": -105}, {"order": "spins opposed in half of the Mn–Mn pairs at 4.27 Å, half at 4.30 Å, all at 4.42 Å and none at 5.87 Å", "energy_meV_per_magnetic_atom": -100}, {"order": "spins opposed in all of the Mn–Mn pairs at 4.27 Å, none at 4.30 Å, none at 4.42 Å and all at 5.87 Å", "energy_meV_per_magnetic_atom": -90}, {"order": "parallel spins on Mn with Ti1 opposed", "energy_meV_per_magnetic_atom": 0}]}, "ground_state": {"method": "r²SCAN", "program": "dft", "energy_above_hull_meV_per_atom": 54}, "notes_on_the_results": {"notes": ["By their coarse meshes of k-points, the list's energies can be several meV off.", "Spins are opposed in half of the Mn–Mn pairs at 4.27 Å and in half at 4.30 Å. The spins form (111) layers 1.4 Å apart, two up and two down.", "This is the lowest state found from 23 collinear starts. The list's distances and energies, per Mn, are from rougher runs with fewer k-points, on one structure close to the final one. With the two compared states relaxed and with the full k-points, this state lies 123 meV per Mn below the state whose large Mn spins are parallel. The list leaves out further states, from −82 up.", "In its magnetic order, a distortion strains the crystal by up to 0.7%, which is averaged out in the structure that is given.", "Calculated moments can open a gap as narrow as this crystal's in one that is really a metal, as r²SCAN's do in TaSe₂, though a real gap may also be wider."]}}